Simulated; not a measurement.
{"series": "Crystals in Pnma with 4 Ir, 4 Y and 4 X in the primitive cell: Hall coefficients", "what_changes": "the element X, and at times its site or the structure's type", "about": "These values are gathered from the members' own records, and the series may have further members that aren't given here. A pair of members is compared in the methods that have both. The methods disagree on it if two put it in opposite orders, each by more than any stated margin, and it's otherwise too close to tell if one is within that margin. Signs are counted likewise. A percentage is null where the mean size is within the margin. Agreement between methods doesn't show that they're right.", "quantities": [{"quantity": "the mean weak-field Hall coefficient at 295 K, for equal mean free paths, in 1e-10 m³/C", "methods_and_checks": ["Plane-wave PAW DFT, on perfect crystals at zero pressure, some of which may really be disordered, or stable only at another pressure or temperature. The main method is r²SCAN. Every method takes the main one's 0 K lattice. The transport is semiclassical, and the scattering isn't calculated: all states are assumed to have equal paths. The mean is a third of the Hall tensor's trace, and is negative for electrons. Our Hall coefficients missed their lab check, which was fixed beforehand for equal paths. In 15 nonmagnetic compounds at room temperature, two of them silicides and none an aluminide, the main method's differed from the measured ones by a median 59%, with one sign wrong, and 5 of 14 elements' signs were wrong too. For equal times the compounds' differed by 57%, with no sign wrong. With the phonons' own scattering they differed by 39%, with no sign wrong, in the 14 that gave a value. Most of the measurements are of films or were read off figures, and three doubtful ones were left out. Other studies of three of our worst misses, which we looked for only afterwards, differ from those used by up to tenfold and lie nearer to ours, so these figures may overstate our errors up to twofold."], "members": [{"member": "YIrSi (Pnma)", "note": "The mean Hall coefficient's sign depends on the scattering: r²SCAN's for equal paths is the opposite of that for equal times, and so may be wrong. In r²SCAN its bands' parts of the mean Hall coefficient for equal paths nearly cancel, so unequal scattering could change even its sign.", "r²SCAN": -1.05, "PBEsol": -0.619, "LAK": -1.41, "HSE06": -3.63, "r²SCAN with spin–orbit coupling": -0.985}, {"member": "YIrGe (Pnma)", "note": "The mean Hall coefficient's sign depends on the scattering: r²SCAN's for equal paths is the opposite of that for equal times, and so may be wrong. In r²SCAN its bands' parts of the mean Hall coefficient for equal paths nearly cancel, so unequal scattering could change even its sign.", "r²SCAN": -0.675, "PBEsol": -0.346, "LAK": -0.925, "HSE06": -1.63, "r²SCAN with spin–orbit coupling": -0.614}, {"member": "YIrSn (Pnma)", "note": "In HSE06 the program warned of a possible lower state, with a gap or unpaired spins, though true metals can get that warning too. None was searched for. For a field along at least one axis, the Hall coefficient's sign depends on the scattering. In r²SCAN its bands' parts of the mean Hall coefficient for equal paths nearly cancel, so unequal scattering could change even its sign. In r²SCAN its ρλ differs 2.3-fold between directions, so a polycrystal's Hall coefficient can lie far from this mean.", "r²SCAN": 0.837, "PBEsol": 0.528, "LAK": 0.93, "HSE06": 1.16, "r²SCAN with spin–orbit coupling": 1.29}], "agreement": {"margin": 0.05, "all methods": {"on_each_member's_sign": {"agree": 3, "disagree": 0}, "on_each_pair's_order": {"agree": 3, "disagree": 0}}, "PBEsol against r²SCAN": {"on_each_member's_sign": {"agree": 3, "disagree": 0}, "on_each_pair's_order": {"agree": 3, "disagree": 0}, "mean_difference": 0.15, "mean_absolute_difference_as_percent_of_the_mean_size": 41.7, "mean_absolute_difference_in_changes_between_members_as_percent_of_their_mean_size": 39.2}, "LAK against r²SCAN": {"on_each_member's_sign": {"agree": 3, "disagree": 0}, "on_each_pair's_order": {"agree": 3, "disagree": 0}, "mean_difference": -0.172, "mean_absolute_difference_as_percent_of_the_mean_size": 27.4, "mean_absolute_difference_in_changes_between_members_as_percent_of_their_mean_size": 24.0}, "HSE06 against r²SCAN": {"on_each_member's_sign": {"agree": 3, "disagree": 0}, "on_each_pair's_order": {"agree": 3, "disagree": 0}, "mean_difference": -1.07, "mean_absolute_difference_as_percent_of_the_mean_size": 150.6, "mean_absolute_difference_in_changes_between_members_as_percent_of_their_mean_size": 153.8}, "r²SCAN with spin–orbit coupling against r²SCAN": {"on_each_member's_sign": {"agree": 3, "disagree": 0}, "on_each_pair's_order": {"agree": 3, "disagree": 0}, "mean_difference": 0.193, "mean_absolute_difference_as_percent_of_the_mean_size": 22.6, "mean_absolute_difference_in_changes_between_members_as_percent_of_their_mean_size": 20.8}}}, {"quantity": "the mean weak-field Hall coefficient at 295 K, for equal relaxation times, in 1e-10 m³/C", "methods_and_checks": ["Plane-wave PAW DFT, on perfect crystals at zero pressure, some of which may really be disordered, or stable only at another pressure or temperature. The main method is r²SCAN. Every method takes the main one's 0 K lattice. The transport is semiclassical, and the scattering isn't calculated: all states are assumed to have equal times. The mean is a third of the Hall tensor's trace, and is negative for electrons. Our Hall coefficients missed their lab check, which was fixed beforehand for equal paths. In 15 nonmagnetic compounds at room temperature, two of them silicides and none an aluminide, the main method's differed from the measured ones by a median 59%, with one sign wrong, and 5 of 14 elements' signs were wrong too. For equal times the compounds' differed by 57%, with no sign wrong. With the phonons' own scattering they differed by 39%, with no sign wrong, in the 14 that gave a value. Most of the measurements are of films or were read off figures, and three doubtful ones were left out. Other studies of three of our worst misses, which we looked for only afterwards, differ from those used by up to tenfold and lie nearer to ours, so these figures may overstate our errors up to twofold."], "members": [{"member": "YIrSi (Pnma)", "note": "The mean Hall coefficient's sign depends on the scattering: r²SCAN's for equal paths is the opposite of that for equal times, and so may be wrong. In r²SCAN its bands' parts of the mean Hall coefficient for equal paths nearly cancel, so unequal scattering could change even its sign.", "r²SCAN": 0.452, "PBEsol": 0.025, "LAK": 0.398, "HSE06": 1.38, "r²SCAN with spin–orbit coupling": 0.855}, {"member": "YIrGe (Pnma)", "note": "The mean Hall coefficient's sign depends on the scattering: r²SCAN's for equal paths is the opposite of that for equal times, and so may be wrong. In r²SCAN its bands' parts of the mean Hall coefficient for equal paths nearly cancel, so unequal scattering could change even its sign.", "r²SCAN": 1.31, "PBEsol": 0.733, "LAK": 1.54, "HSE06": 4.49, "r²SCAN with spin–orbit coupling": 1.99}, {"member": "YIrSn (Pnma)", "note": "In HSE06 the program warned of a possible lower state, with a gap or unpaired spins, though true metals can get that warning too. None was searched for. For a field along at least one axis, the Hall coefficient's sign depends on the scattering. In r²SCAN its bands' parts of the mean Hall coefficient for equal paths nearly cancel, so unequal scattering could change even its sign. In r²SCAN its ρλ differs 2.3-fold between directions, so a polycrystal's Hall coefficient can lie far from this mean.", "r²SCAN": 4.33, "PBEsol": 4.23, "LAK": 4.48, "HSE06": 4.51, "r²SCAN with spin–orbit coupling": 4.6}], "agreement": {"margin": 0.05, "all methods": {"on_each_member's_sign": {"agree": 2, "disagree": 0, "too_close_to_tell": 1}, "on_each_pair's_order": {"agree": 2, "disagree": 0, "too_close_to_tell": 1}}, "PBEsol against r²SCAN": {"on_each_member's_sign": {"agree": 2, "disagree": 0, "too_close_to_tell": 1}, "on_each_pair's_order": {"agree": 3, "disagree": 0}, "mean_difference": -0.368, "mean_absolute_difference_as_percent_of_the_mean_size": 18.1, "mean_absolute_difference_in_changes_between_members_as_percent_of_their_mean_size": 12.3}, "LAK against r²SCAN": {"on_each_member's_sign": {"agree": 3, "disagree": 0}, "on_each_pair's_order": {"agree": 3, "disagree": 0}, "mean_difference": 0.109, "mean_absolute_difference_as_percent_of_the_mean_size": 7.1, "mean_absolute_difference_in_changes_between_members_as_percent_of_their_mean_size": 7.3}, "HSE06 against r²SCAN": {"on_each_member's_sign": {"agree": 3, "disagree": 0}, "on_each_pair's_order": {"agree": 2, "disagree": 0, "too_close_to_tell": 1}, "mean_difference": 1.43, "mean_absolute_difference_as_percent_of_the_mean_size": 70.4, "mean_absolute_difference_in_changes_between_members_as_percent_of_their_mean_size": 77.4}, "r²SCAN with spin–orbit coupling against r²SCAN": {"on_each_member's_sign": {"agree": 3, "disagree": 0}, "on_each_pair's_order": {"agree": 3, "disagree": 0}, "mean_difference": 0.451, "mean_absolute_difference_as_percent_of_the_mean_size": 22.2, "mean_absolute_difference_in_changes_between_members_as_percent_of_their_mean_size": 10.6}}}, {"quantity": "the transverse magnetoresistance at 295 K, in 10 T and for a path of 10 nm, in %", "methods_and_checks": ["Plane-wave PAW DFT, on perfect crystals at zero pressure, some of which may really be disordered, or stable only at another pressure or temperature. The main method is r²SCAN. Every method takes the main one's 0 K lattice. The transport is semiclassical, and the scattering isn't calculated: all states are assumed to have equal paths. It's a mean over three axes at right angles, and has no lab check."], "members": [{"member": "YIrSi (Pnma)", "r²SCAN": 0.44, "PBEsol": 0.47, "LAK": 0.45, "HSE06": 0.62, "r²SCAN with spin–orbit coupling": 0.89}, {"member": "YIrGe (Pnma)", "r²SCAN": 0.57, "PBEsol": 0.57, "LAK": 0.57, "HSE06": 0.88, "r²SCAN with spin–orbit coupling": 0.98}, {"member": "YIrSn (Pnma)", "note": "In HSE06 the program warned of a possible lower state, with a gap or unpaired spins, though true metals can get that warning too. None was searched for.", "r²SCAN": 2.5, "PBEsol": 2.6, "LAK": 2.4, "HSE06": 2.3, "r²SCAN with spin–orbit coupling": 2.3}], "agreement": {"margin": 0.01, "all methods": {"on_each_member's_sign": {"agree": 3, "disagree": 0}, "on_each_pair's_order": {"agree": 3, "disagree": 0}}, "PBEsol against r²SCAN": {"on_each_member's_sign": {"agree": 3, "disagree": 0}, "on_each_pair's_order": {"agree": 3, "disagree": 0}, "mean_difference": 0.0433, "mean_absolute_difference_as_percent_of_the_mean_size": 3.7, "mean_absolute_difference_in_changes_between_members_as_percent_of_their_mean_size": 4.9}, "LAK against r²SCAN": {"on_each_member's_sign": {"agree": 3, "disagree": 0}, "on_each_pair's_order": {"agree": 3, "disagree": 0}, "mean_difference": -0.03, "mean_absolute_difference_as_percent_of_the_mean_size": 3.1, "mean_absolute_difference_in_changes_between_members_as_percent_of_their_mean_size": 5.3}, "HSE06 against r²SCAN": {"on_each_member's_sign": {"agree": 3, "disagree": 0}, "on_each_pair's_order": {"agree": 3, "disagree": 0}, "mean_difference": 0.0967, "mean_absolute_difference_as_percent_of_the_mean_size": 19.7, "mean_absolute_difference_in_changes_between_members_as_percent_of_their_mean_size": 24.8}, "r²SCAN with spin–orbit coupling against r²SCAN": {"on_each_member's_sign": {"agree": 3, "disagree": 0}, "on_each_pair's_order": {"agree": 3, "disagree": 0}, "mean_difference": 0.22, "mean_absolute_difference_as_percent_of_the_mean_size": 30.2, "mean_absolute_difference_in_changes_between_members_as_percent_of_their_mean_size": 31.6}}}]}